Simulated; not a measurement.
{"formula": "In2GaAs3", "space_group": "I-4m2", "property": "Seebeck coefficient against doping and temperature", "of": {"carriers": "holes"}, "method": {"name": "Boltzmann equation at a constant relaxation time, on r²SCAN's bands with spin–orbit coupling and without rVV10", "program": "The DFT code and BoltzTraP2 26.3.1", "known_error": "In our tests on 18 doped crystals with gaps under 1 eV in r²SCAN, it missed 76 measured coefficients by 24 μV/K in the median, and nine in ten by under 100. Our checks add no k-points between the lines that a note describes, so a value can occasionally be off by several times what they show, above all where many bands cross near an edge, as in a supercell."}, "notes": ["The undoped values hang on the gap, and the coefficient above all on the assumption that electrons and holes have the same relaxation time. At 300 K they hold only for a perfect crystal, since a real one's defects can outnumber so few carriers.", "Each mass is that of one parabolic band with as many holes and the same conductivity or Seebeck coefficient. Those are of the holes alone, and count the undoped crystal's own among them.", "The values without an axis are for grains of all orientations side by side.", "While one sign of carrier conducts, the coefficient depends on how the relaxation time changes with energy, and not on its length. The second set of values has scattering in proportion to the density of states, which in doped crystals missed measurements by more, nearly always falling short, and sometimes had the wrong sign.", "Doping only moves the Fermi level in the static crystal's bands, which is crude at 10²¹ per cm³. Phonon drag and polarons are left out, and whether the crystal can be so doped or so heated isn't calculated."], "caution": "Some of these results are doubtful; see the notes after them.", "structure": {"cell": {"a": 4.19, "c": 17.892}, "sites": [["In", "4e", 0, 0, 0.3373], ["Ga", "2a", 0, 0, 0], ["As", "2c", 0, 0.5, 0.25], ["As", "4f", 0, 0.5, 0.5748]], "relaxed_in": "r²SCAN+rVV10", "starting_structure": "a calculated one from the Materials Project"}, "values": {"net_doping_per_cm3": [1e+18, 1e+19, 1e+20, 1e+21], "seebeck_coefficient_microvolt_per_K": {"300 K": [391, 232, 102, 41], "600 K": [-16, 325, 183, 76], "900 K": [-80, 204, 241, 106]}, "seebeck_coefficient_with_scattering_by_density_of_states_microvolt_per_K": {"300 K": [null, 82, 51, 15], "600 K": [null, null, null, 30], "900 K": [null, null, null, 44]}, "seebeck_coefficient_by_axis_microvolt_per_K": {"a": {"300 K": [383, 228, 102, 41], "600 K": [-20, 322, 182, 78], "900 K": [-81, 200, 241, 110]}, "c": {"300 K": [415, 242, 103, 40], "600 K": [null, 332, 186, 72], "900 K": [-78, 213, 242, 97]}}, "conductivity_over_relaxation_time_1e18_per_ohm_m_s": {"300 K": [0.07, 0.62, 5.5, 47], "600 K": [0.22, 0.58, 5.3, 47], "900 K": [0.88, 0.8, 5.1, 45]}, "conductivity_over_relaxation_time_by_axis_1e18_per_ohm_m_s": {"a": {"300 K": [0.077, 0.66, 5.8, 48], "600 K": [0.24, 0.61, 5.5, 48], "900 K": [0.93, 0.84, 5.3, 47]}, "c": {"300 K": [0.057, 0.54, 5.0, 46], "600 K": [null, 0.52, 4.9, 44], "900 K": [0.77, 0.72, 4.7, 42]}}, "undoped_seebeck_coefficient_microvolt_per_K": {"300 K": null, "600 K": -141, "900 K": -104}, "undoped_seebeck_coefficient_with_scattering_by_density_of_states_microvolt_per_K": {"300 K": null, "600 K": null, "900 K": null}, "undoped_seebeck_coefficient_by_axis_microvolt_per_K": {"a": {"300 K": null, "600 K": -141, "900 K": -104}, "c": {"300 K": null, "600 K": null, "900 K": -104}}, "undoped_conductivity_over_relaxation_time_1e18_per_ohm_m_s": {"300 K": null, "600 K": 0.34, "900 K": 1.0}, "undoped_conductivity_over_relaxation_time_by_axis_1e18_per_ohm_m_s": {"a": {"300 K": null, "600 K": 0.37, "900 K": 1.1}, "c": {"300 K": null, "600 K": null, "900 K": 0.87}}, "undoped_carriers_of_each_sign_per_cm3": {"300 K": 2.3e+16, "600 K": 4.7e+17, "900 K": 1.9e+18}, "fermi_level_below_the_valence_band_top_eV": {"300 K": [-0.04, 0.03, 0.13, 0.39], "600 K": [-0.15, -0.04, 0.11, 0.38], "900 K": [-0.25, -0.14, 0.06, 0.36]}, "conductivity_mass_in_electron_masses": {"300 K": [0.41, 0.45, 0.51, 0.6], "600 K": [0.5, 0.5, 0.53, 0.61], "900 K": [0.54, 0.54, 0.56, 0.62]}, "seebeck_mass_in_electron_masses": {"300 K": [0.48, 0.59, 0.8, 1.4], "600 K": [0.76, 0.78, 0.89, 1.3], "900 K": [0.93, 0.94, 1.0, 1.3]}, "highest_power_factor_over_relaxation_time_1e10_W_per_m_K2_s": {"300 K": 7.8, "600 K": 27, "900 K": 51}, "doping_at_that_power_factor_per_cm3": {"300 K": 1e+21, "600 K": 9e+20, "900 K": 9e+20}, "seebeck_coefficient_at_that_power_factor_microvolt_per_K": {"300 K": 41, "600 K": 79, "900 K": 112}, "with_a_coefficient_of_at_least_100_microvolt_per_K": {"highest_power_factor_over_relaxation_time_1e10_W_per_m_K2_s": {"300 K": 5.8, "600 K": 25}, "doping_at_that_power_factor_per_cm3": {"300 K": 1e+20, "600 K": 5e+20}, "seebeck_coefficient_at_that_power_factor_microvolt_per_K": {"300 K": 100, "600 K": 100}}, "gap_of_these_bands_eV": 0.17}, "ground_state": {"method": "r²SCAN+rVV10", "program": "dft", "energy_above_hull_meV_per_atom": 21, "magnetic_order": "none"}, "notes_on_the_results": {"notes": ["The undoped crystal's own electrons and holes change the coefficient by 10 μV/K or more up to 10¹⁹ per cm³ at 600 K and up to 10¹⁹ at 900 K, and the second set's often at heavier doping and lower temperature too. Those values, of which some even have their sign reversed, hang on the gap, and on giving electrons and holes the same relaxation time. r²SCAN usually makes a gap too narrow. HSE06 gives these bands a gap of 0.49 eV.", "The bands have a gap of 0.17 eV, against a gap of 0.27 eV without spin–orbit coupling.", "Within 0.3 eV of their top, the valence bands have maxima at Γ (one valley) and at Γ (one valley, 0.07 eV lower).", "The sums count the calculated bands' states within 1.2 eV of the band edges, with BoltzTraP2's limit on the Fermi function's argument (fd._FD_XMAX) set to 60. For the second set, our script finds the mean squared velocity at each energy in bins of 0.005 meV, on up to eight randomly shifted k-meshes.", "BoltzTraP2 interpolated the bands from 371 k-points that symmetry leaves distinct, and misses further points near the edges by about 2 meV. The crystal's lattice planes lie up to 8.9 Å apart, so each k-point near a band edge was put on a line of 12 across the zone, at right angles to those planes. As a check, the sums were repeated with lines of half as many, and with a Fourier series that is smoother from one line to the next, and on a coarser mesh of the interpolated bands, each time with other random shifts. That changes the given tables of Seebeck coefficients and conductivities by 4% or less, with a coefficient's size taken as at least 86 μV/K and at most 500. Any that it changes by over 5%, or doesn't give, is null, as is an axis's coefficient wherever its conductivity is. So is any mass or power factor that rests on one, or itself changes by over 10%, or whose best doping isn't settled.", "The highest power factor is sought among the dopings of 10¹⁷ to 10²¹ per cm³ that give the coefficient the carriers' own sign, and leave the Fermi level within 0.5 eV of the gap. At 300 K it is still rising at one of those limits. At 300 and 600 K its coefficient is under 100 μV/K in size, so the carriers' own conduction of heat would leave a poor thermoelectric.", "The remaining notes are on the crystal's structure and ground state.", "In r²SCAN+rVV10, a gap as narrow as this crystal's is often half the real one, or less."]}, "run_times": {"this_property": ["r²SCAN single point, 2 runs (6 atoms): 3 s (64 k-points) and 5 s (243 k-points) on 4 vCPUs (AMD EPYC).", "r²SCAN single point with band energies, 3 runs (6 atoms, 144 k-points): from 7 s (bands at 3 k-points) to 18 s (bands at 87 k-points) on 4 vCPUs (AMD EPYC), summing to 34 s.", "r²SCAN+SOC single point with band energies, 3 runs (6 atoms, 147 k-points): from 15 s (bands at 30 k-points) to 25 s (bands at 86 k-points) on 16 vCPUs (AMD EPYC), summing to 61 s.", "r²SCAN+SOC single point with band energies, 2 runs (6 atoms, 147 k-points): 27 s (bands at 12 k-points) and 2.3 min (bands at 221 k-points) on 4 vCPUs.", "BoltzTraP2, band interpolation and Boltzmann transport, 4 runs (6 atoms, 10 bands): from 24 s to 57 s (both of those: 371 irreducible k-points) on 4 vCPUs (AMD EPYC), summing to 2.7 min.", "BoltzTraP2, band interpolation and search for valleys (6 atoms, 10 bands, 156 irreducible k-points): 12 s on 4 vCPUs (AMD EPYC).", "Together these used 42 vCPU-minutes."]}}